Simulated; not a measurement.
{"formula": "CoSn2O5", "space_group": "Cmcm", "property": "surface energy and band edges", "of": {"face": "(0 0 1)", "terminations": ["CoO, with O at 1.40 Å beneath it as cut", "O, with SnO at 0.50 Å beneath it as cut"]}, "method": {"name": "r²SCAN+U (U = 2.3 eV on Co) on a slab, with HSE06 for the band edges that are marked so", "program": "dft", "known_error": "Magnets with a gap are untested, and on ten faces of other crystals ionisation energies were on average 0.8 eV too low in r²SCAN and 0.4 eV off in HSE06, and up to 1.7 and 1.1 too low. No slab in those tests had a U."}, "notes": ["The slab was started in the crystal's magnetic order, and no other was tried at the face.", "The band edges are the crystal's own, and leave out the face's states in the gap, which either side may hold.", "The moments are sizes, for each element's outermost atoms, however deep those lie. Each is within a sphere whose radius is about 0.4 of its atom's shortest bond, so a change in that bond at the face changes the value by that alone.", "The cut breaks 9.8 Co–O (1.97 to 2.29 Å) and 4.9 Sn–O (2.08 Å) bonds per nm², for the two new faces together.", "The slab's two sides differ, so its energy and stress are their means, and any pair of numbers is in the order of the terminations.", "The slab is bare and stoichiometric. A learned potential (PET-OMat) chose its cut and starting positions, from which r²SCAN+U relaxed it, with its middle held. A reconstruction may have been missed.", "The values leave out spin–orbit coupling.", "The remaining notes are on the crystal's structure and ground state.", "In our tests on oxides, the gap in r²SCAN with a U missed measured ones by 0.5 eV on average, and was about as often too wide as too narrow.", "r²SCAN+U can choose the wrong magnetic order, or give one to a crystal that really has none."], "caution": "Some of these results are doubtful; see the notes after them.", "structure": {"cell": {"a": 3.937, "b": 10.351, "c": 10.255}, "sites": [["Co", "4c", 0, 0.1862, 0.25], ["Sn", "8f", 0, 0.1363, 0.5668], ["O", "4c", 0, 0.777, 0.25], ["O", "8f", 0, 0.0515, 0.1137], ["O", "8f", 0, 0.3059, 0.0628]], "relaxed_in": "r²SCAN+U (U = 2.3 eV on Co)", "starting_structure": "a calculated one from the Open Quantum Materials Database", "slab": {"atoms": 64, "thickness_A": 20.5, "surface_cell": {"a": 5.54, "b": 7.85, "gamma": 110.4}}}, "values": {"mean_surface_energy_J_per_m2": 1.17, "ionisation_energy_eV": [5.41, 6.43], "electron_affinity_eV": [3.88, 4.9], "ionisation_energy_hse06_eV": [5.82, 6.9], "electron_affinity_hse06_eV": [3.54, 4.62], "empty_surface_states_below_conduction_bottom_eV": 0.4, "mean_tensile_surface_stress_averaged_over_directions_N_per_m": 0.6, "outer_atoms_move_out_from_slab_middle_A": [{"Co": -0.21, "O": -0.14}, {"O": 0.05}], "moment_within_spheres_of_topmost_atoms_μB": [{"Co": 2.47}, {"Co": 2.56}], "their_moment_within_spheres_in_the_crystal_μB": [{"Co": 2.56}, {"Co": 2.56}]}, "ground_state": {"method": "r²SCAN+U", "program": "dft", "energy_above_hull_meV_per_atom": 49, "magnetic_order": "antiferromagnetic"}, "notes_on_the_results": {"notes": ["In HSE06 the crystal and the slab may have their open shells in different states, so its band edges are less sure.", "The surface stress isn't converged with thickness: a thinner slab gives 1.1 N/m.", "In the slab's middle, the orbitals that have a U started from the crystal's own filling. Near its faces they went on from a thinner slab's, which had started from that too. The free atoms were slightly shaken. Some or all of the outer Co ions ended in another filling than the crystal's. The outer ions' other fillings weren't searched, and one may lie lower."]}, "run_times": {"this_property": ["The learned potential PET-OMat, first guess at the structure, which DFT may not use (32 atoms): 11 s on 4 vCPUs (Intel Xeon).", "The learned potential PET-OMat, screening and relaxations of candidate slabs, 5 runs: from 9 s (at most 96 atoms) to 12 min (at most 200 atoms, 6 faces) on 16 vCPUs (AMD EPYC), summing to 22 min.", "r²SCAN+U relaxation in a fixed cell, 9 runs (spin-polarised): from 74 s (32 atoms, 32 k-points, 5 steps) to 20 min (192 atoms, 2 k-points, cell with vacuum, 8 steps) on 16 vCPUs (Intel Xeon), summing to 53 min.", "r²SCAN+U relaxation in a fixed cell, 2 runs (288 atoms, 2 k-points, spin-polarised, cell with vacuum, 5 steps): 10 to 11 min each on 32 vCPUs (Intel Xeon).", "r²SCAN+U single point, 14 runs (spin-polarised): from 18 s (32 atoms, 6 k-points, cell with vacuum) to 19 min (288 atoms, 2 k-points, cell with vacuum) on 16 vCPUs (Intel Xeon), summing to 50 min.", "r²SCAN+U single point with band energies, 5 runs (spin-polarised): from 20 s (32 atoms, 24 k-points, bands at 1 k-point) to 45 min (288 atoms, 2 k-points, bands at 10 k-points, cell with vacuum) on 16 vCPUs (Intel Xeon), summing to 96 min.", "HSE06 single point with band energies (32 atoms, 24 k-points, bands at 2 k-points, spin-polarised): 2.8 min on 16 vCPUs (Intel Xeon).", "HSE06 single point, unfinished (64 atoms, 6 k-points, spin-polarised, cell with vacuum): 10 h on 16 vCPUs (Intel Xeon).", "HSE06 single point (32 atoms, 6 k-points, spin-polarised, cell with vacuum): 53 min on 16 vCPUs (Intel Xeon).", "Together these used 245 vCPU-hours.", "These runs were for 4 cuts of its faces together."]}}